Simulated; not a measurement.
{"material": "amorphous SiO₂/largely crystalline HfO₂ with an oxide layer of 75% Cs and 25% Mg", "family": "dipole layers between amorphous silica and largely crystalline hafnia", "design": {"dopant": "Cs", "codopant": "Mg", "share": 25}, "added_cations_1e14_per_cm2": {"Cs": 5.44, "Mg": 1.81}, "method": "Learned potentials made this structure. NEP89 quenched the two films, and PET-MAD relaxed them, and then, with every mass set to 25 u, melted the middle of the stack at 5000 K, held it at 3200 K for 4.5 ps, cooled it to 1400 K in 9 ps and then to 100 K, and relaxed it. r²SCAN at 500 eV (PAW, Γ point, dipole correction) then relaxed it for up to 12 steps, towards 0.12 eV/Å. Atoms tagged 0 stayed where the potentials put them, and those tagged 2 moved as one body. The undoped stacks' and crystalline oxides' values were calculated beforehand in the DFT code, with the same PAW files. A threshold shift is the vacuum step of a blank, which is the same stack with a layer of HfO₂, less this stack's.", "check_against_measurements": "This method missed its check: for six elements, differences between mean shifts were 0.32 V off, where 0.25 was allowed and predicting no change gives 0.44. That supports a large change's direction, and not its size. The other quantities are unchecked. No measured shift was compared for Cs.", "limits": "There is no silicon channel, gate metal or fixed charge, and the layer was put at the interface by hand. The potentials have no explicit long-range electrostatics. PET-MAD's energies favour large dipoles more than r²SCAN's do, so it probably exaggerates differences between layers. The slab's free faces can set its gap. The melt's height is fixed by an assumed volume for each oxide, which the added thickness mostly repeats.", "note": "This is one small glass. Its step scatters from glass to glass by 0.6 to 1.2 V, depending on the layer, so only the mean of many is a prediction. A state's shares are as the DFT code divides it among the atoms, and another division would give other shares.", "zero_of_the_shifts": "The blank only adds HfO₂ to HfO₂, which should shift nothing, yet its vacuum step lies 0.26 ± 0.05 V from that of the stack with no layer, for an unknown cause. So the zero of these shifts is unsure by about that much, and those from the blank were mostly more negative than the measured ones.", "threshold_shift_of_all_cells_V": {"mean": -1.752, "standard_error": 0.116, "cells": 122, "mean_from_the_stack_with_no_layer": -1.481}, "r2SCAN": {"vacuum_step_hafnia_less_silica_eV": -0.124, "slab_gap_eV": 3.365, "highest_filled_state_shares": {"O": 0.9, "Si": 0.0, "Hf": 0.06, "Cs": 0.04, "Mg": 0.0}, "lowest_empty_state_shares": {"O": 0.61, "Si": 0.17, "Hf": 0.01, "Cs": 0.18, "Mg": 0.02}, "threshold_shift_V": -1.171, "largest_force_left_eV_per_angstrom": 0.114, "dopants": {"Cs": {"effective_coordination_number": 6.15, "oxygen_bond_angstrom": 3.1, "share_of_its_oxygens_on_Si": 0.69, "share_of_its_oxygens_on_Hf": 0.31}, "Mg": {"effective_coordination_number": 4.16, "oxygen_bond_angstrom": 2.016, "share_of_its_oxygens_on_Si": 0.12, "share_of_its_oxygens_on_Hf": 0.88}}, "Si_O_Si_bridges": 46, "oxygens_on_one_Si": 4, "O_O_bonds": 0}, "structure_from_the_learned_potentials": {"cell_angstrom": [10.5, 10.5, 30.0], "elements": "O O Si O O O O Si O O O Si O O O Si O Si Si O O O O O O O Si O Si Si O O O Si O O Si O Si O Si O O O O Si O O Si O Si O O O O Si O O Si O O Si Si O O Si Si O Si Si O O O O Hf O O O O O O O O O Hf Hf O Hf Hf O O Hf O Hf O O O Hf O Hf Hf O O O O O O Hf Hf O O O Hf Hf O O Hf O Hf O O Hf O O O Hf O O O O Hf Hf O Hf O O O Hf O O O O Hf Hf Cs Cs O Cs O O Mg Cs Cs O O Cs Mg", "tags": "1000100110000110010010110010011010101111100110011111001110000100111100112212111222122212111221121121212122212211121212112222122111122211211121211111111111111", "positions_angstrom": [[6.484, 8.99, 10.017], [10.329, 9.98, 5.542], [3.38, 1.358, 6.245], [6.757, 5.049, 8.439], [0.705, 9.394, 10.074], [6.169, 8.656, 5.741], [4.841, 9.188, 7.924], [3.715, 9.01, 11.853], [5.854, 5.717, 13.582], [3.032, 5.545, 5.316], [8.821, 7.913, 5.618], [7.364, 7.682, 6.285], [7.902, 3.769, 6.47], [8.684, 7.355, 10.199], [3.421, 1.776, 10.536], [0.332, 0.782, 6.36], [10.494, 8.426, 7.65], [4.316, 2.045, 9.199], [10.331, 9.633, 8.739], [9.469, 2.91, 8.466], [9.088, 3.923, 10.813], [4.723, 3.605, 9.066], [4.224, 6.184, 9.05], [5.477, 0.844, 9.396], [10.488, 4.592, 6.762], [1.016, 7.548, 5.351], [10.234, 3.458, 9.749], [3.54, 8.05, 5.979], [9.413, 3.357, 6.905], [5.949, 6.603, 12.232], [10.356, 3.111, 12.898], [0.295, 0.471, 7.963], [0.613, 2.342, 10.55], [10.304, 8.426, 6.02], [3.904, 9.297, 10.286], [1.853, 0.997, 5.924], [0.667, 9.364, 11.679], [7.407, 7.384, 12.383], [3.751, 1.576, 12.143], [7.821, 5.884, 15.423], [0.786, 1.966, 12.122], [9.912, 2.078, 6.038], [6.963, 6.157, 5.981], [5.917, 5.604, 10.939], [0.777, 4.627, 9.258], [3.625, 4.202, 6.083], [1.872, 6.428, 7.482], [2.101, 8.703, 12.166], [7.832, 8.427, 9.308], [3.963, 10.448, 12.577], [5.365, 5.183, 9.348], [0.354, 0.374, 12.279], [3.558, 1.579, 7.852], [3.666, 2.724, 5.393], [7.992, 4.133, 13.326], [5.164, 9.722, 9.371], [4.937, 2.393, 12.706], [4.324, 0.111, 5.778], [2.386, 6.914, 5.998], [5.187, 4.408, 6.45], [7.48, 7.823, 7.884], [8.916, 7.236, 11.808], [4.714, 9.126, 6.322], [2.556, 3.998, 7.306], [9.935, 8.45, 12.251], [9.267, 4.289, 12.395], [6.982, 4.859, 14.526], [2.259, 2.047, 12.763], [6.7, 4.818, 6.827], [1.29, 4.928, 7.718], [9.697, 5.878, 12.314], [8.778, 9.753, 9.194], [6.413, 5.73, 24.619], [1.163, 8.484, 22.859], [3.151, 3.457, 19.107], [1.154, 5.757, 22.667], [9.666, 4.557, 20.987], [2.687, 3.812, 17.25], [1.818, 6.635, 18.595], [4.666, 8.486, 22.847], [4.665, 0.511, 22.662], [6.413, 0.48, 24.615], [6.406, 7.184, 20.939], [2.91, 5.732, 24.613], [9.915, 9.604, 23.156], [8.161, 1.767, 24.252], [3.036, 4.592, 20.976], [8.162, 7.016, 24.249], [1.161, 0.362, 20.543], [9.928, 4.397, 17.375], [10.157, 1.723, 20.111], [4.663, 1.769, 24.246], [4.661, 3.235, 22.856], [4.582, 0.712, 20.453], [6.444, 4.619, 21.067], [9.912, 8.169, 24.684], [9.919, 7.609, 17.248], [8.218, 0.722, 20.456], [6.41, 8.172, 24.671], [4.645, 6.068, 20.58], [4.662, 7.021, 24.24], [9.832, 9.837, 21.018], [6.41, 2.921, 24.68], [6.422, 1.834, 20.838], [1.158, 3.232, 22.856], [9.91, 5.727, 24.619], [8.168, 8.481, 22.858], [9.725, 8.474, 18.944], [9.908, 4.351, 23.149], [9.909, 2.919, 24.676], [3.092, 8.594, 16.923], [4.808, 7.355, 18.946], [8.105, 6.038, 20.556], [2.909, 4.352, 23.149], [1.083, 9.526, 18.983], [2.916, 8.171, 24.67], [2.979, 8.416, 18.77], [9.916, 0.479, 24.628], [9.676, 3.55, 19.22], [2.656, 1.712, 20.103], [2.91, 2.92, 24.676], [2.916, 9.604, 23.145], [8.168, 0.505, 22.671], [4.664, 5.756, 22.663], [7.927, 4.754, 18.979], [1.161, 1.768, 24.248], [2.917, 0.48, 24.613], [4.742, 9.871, 19.007], [7.878, 7.311, 18.858], [6.455, 9.869, 21.009], [6.395, 3.328, 19.491], [6.412, 4.352, 23.15], [8.159, 3.228, 22.856], [1.159, 7.018, 24.248], [8.045, 2.214, 18.909], [8.113, 9.857, 18.945], [8.16, 5.755, 22.667], [1.347, 5.95, 20.495], [4.806, 2.163, 18.902], [2.952, 9.883, 21.023], [1.158, 0.509, 22.667], [2.931, 7.154, 20.79], [6.419, 9.604, 23.145], [6.362, 8.589, 19.454], [2.74, 5.271, 11.449], [0.955, 9.05, 15.379], [1.15, 4.196, 19.366], [8.599, 2.126, 15.927], [10.017, 7.015, 20.332], [6.322, 3.688, 15.347], [8.673, 6.024, 17.171], [4.522, 6.088, 16.327], [4.29, 1.737, 15.751], [4.818, 4.688, 19.066], [4.687, 7.742, 12.29], [7.364, 1.269, 11.737], [1.232, 5.071, 17.525]]}, "structure_after_r2SCAN": {"cell_angstrom": [10.5, 10.5, 30.0], "elements": "O O Si O O O O Si O O O Si O O O Si O Si Si O O O O O O O Si O Si Si O O O Si O O Si O Si O Si O O O O Si O O Si O Si O O O O Si O O Si O O Si Si O O Si Si O Si Si O O O O Hf O O O O O O O O O Hf Hf O Hf Hf O O Hf O Hf O O O Hf O Hf Hf O O O O O O Hf Hf O O O Hf Hf O O Hf O Hf O O Hf O O O Hf O O O O Hf Hf O Hf O O O Hf O O O O Hf Hf Cs Cs O Cs O O Mg Cs Cs O O Cs Mg", "tags": "1000100110000110010010110010011010101111100110011111001110000100111100112212111222122212111221121121212122212211121212112222122111122211211121211111111111111", "positions_angstrom": [[6.471, 8.999, 10.015], [10.329, 9.98, 5.542], [3.38, 1.358, 6.245], [6.757, 5.049, 8.439], [0.699, 9.404, 10.074], [6.169, 8.656, 5.741], [4.841, 9.188, 7.924], [3.676, 9.049, 11.84], [5.704, 5.664, 13.464], [3.032, 5.545, 5.316], [8.821, 7.913, 5.618], [7.364, 7.682, 6.285], [7.902, 3.769, 6.47], [8.653, 7.347, 10.199], [3.351, 1.78, 10.493], [0.332, 0.782, 6.36], [10.494, 8.426, 7.65], [4.302, 2.05, 9.201], [10.331, 9.633, 8.739], [9.469, 2.91, 8.466], [9.064, 3.966, 10.793], [4.723, 3.605, 9.066], [4.214, 6.178, 8.942], [5.458, 0.851, 9.413], [10.488, 4.592, 6.762], [1.016, 7.548, 5.351], [10.213, 3.483, 9.75], [3.54, 8.05, 5.979], [9.413, 3.357, 6.905], [5.891, 6.624, 12.187], [10.29, 3.122, 12.884], [0.295, 0.471, 7.963], [0.566, 2.35, 10.544], [10.304, 8.426, 6.02], [3.877, 9.313, 10.269], [1.853, 0.997, 5.924], [0.619, 9.383, 11.678], [7.356, 7.372, 12.372], [3.689, 1.608, 12.1], [7.599, 6.041, 15.265], [0.717, 1.976, 12.113], [9.912, 2.078, 6.038], [6.963, 6.157, 5.981], [5.868, 5.656, 10.872], [0.776, 4.632, 9.256], [3.625, 4.202, 6.083], [1.872, 6.428, 7.482], [2.064, 8.762, 12.163], [7.821, 8.432, 9.31], [3.955, 10.498, 12.533], [5.346, 5.194, 9.311], [0.273, 0.391, 12.268], [3.558, 1.579, 7.852], [3.666, 2.724, 5.393], [7.912, 4.17, 13.279], [5.151, 9.729, 9.374], [4.857, 2.488, 12.598], [4.324, 0.111, 5.778], [2.386, 6.914, 5.998], [5.187, 4.408, 6.45], [7.48, 7.823, 7.884], [8.874, 7.24, 11.812], [4.714, 9.126, 6.322], [2.556, 3.998, 7.306], [9.887, 8.466, 12.233], [9.211, 4.314, 12.384], [6.855, 4.892, 14.454], [2.198, 2.048, 12.731], [6.7, 4.818, 6.827], [1.29, 4.928, 7.718], [9.667, 5.894, 12.321], [8.774, 9.751, 9.181], [6.225, 6.144, 24.329], [0.975, 8.898, 22.568], [2.964, 3.868, 18.836], [0.967, 6.17, 22.377], [9.475, 4.963, 20.704], [2.509, 4.198, 16.974], [1.659, 7.042, 18.307], [4.479, 8.9, 22.557], [4.478, 0.925, 22.372], [6.226, 0.894, 24.324], [6.214, 7.6, 20.669], [2.723, 6.145, 24.323], [9.728, 10.018, 22.866], [7.974, 2.181, 23.961], [2.858, 5.006, 20.686], [7.974, 7.43, 23.959], [0.97, 0.762, 20.257], [9.776, 4.71, 17.088], [9.985, 2.122, 19.819], [4.475, 2.182, 23.955], [4.474, 3.648, 22.566], [4.397, 1.126, 20.172], [6.265, 5.033, 20.766], [9.725, 8.582, 24.393], [9.712, 7.959, 16.978], [8.028, 1.121, 20.175], [6.223, 8.585, 24.38], [4.464, 6.474, 20.297], [4.475, 7.435, 23.95], [9.638, 10.242, 20.718], [6.223, 3.335, 24.39], [6.233, 2.255, 20.555], [0.971, 3.646, 22.566], [9.722, 6.141, 24.329], [7.981, 8.895, 22.568], [9.536, 8.858, 18.666], [9.72, 4.764, 22.859], [9.722, 3.333, 24.386], [2.946, 9.069, 16.69], [4.622, 7.768, 18.675], [7.915, 6.439, 20.286], [2.722, 4.766, 22.859], [0.88, 9.931, 18.68], [2.728, 8.584, 24.38], [2.808, 8.845, 18.541], [9.728, 0.892, 24.338], [9.509, 3.945, 18.955], [2.456, 2.109, 19.794], [2.723, 3.334, 24.386], [2.728, 10.017, 22.855], [7.981, 0.919, 22.381], [4.476, 6.17, 22.373], [7.768, 5.164, 18.684], [0.973, 2.181, 23.958], [2.73, 0.893, 24.322], [4.575, 10.295, 18.723], [7.693, 7.718, 18.611], [6.279, 10.291, 20.714], [6.213, 3.731, 19.201], [6.225, 4.766, 22.86], [7.972, 3.641, 22.566], [0.972, 7.432, 23.957], [7.866, 2.61, 18.65], [7.939, 10.265, 18.641], [7.972, 6.169, 22.377], [1.168, 6.36, 20.22], [4.616, 2.57, 18.639], [2.766, 10.28, 20.702], [0.971, 0.923, 22.377], [2.744, 7.57, 20.51], [6.232, 10.017, 22.855], [6.179, 8.995, 19.185], [2.798, 5.135, 11.558], [0.768, 9.509, 15.282], [0.969, 4.614, 19.102], [8.533, 2.168, 15.873], [9.84, 7.417, 20.054], [6.256, 3.706, 15.301], [8.495, 6.325, 16.955], [4.374, 6.474, 16.099], [4.102, 1.806, 15.75], [4.637, 5.097, 18.773], [4.648, 7.784, 12.268], [7.283, 1.347, 11.836], [1.049, 5.464, 17.253]]}, "run_times": ["melt and quench of 2 cells with the learned potential PET-MAD, 64 runs (157 atoms): 2,923 to 5,324 s each on 4 vCPUs (AMD EPYC, Intel Xeon).", "r²SCAN relaxation, 126 runs (157 atoms): 111 to 1,093 s each on 16 vCPUs (AMD EPYC, Intel Xeon).", "HSE06 single point, 4 runs (157 atoms): 379 to 848 s each on 16 vCPUs (AMD EPYC, Intel Xeon)."]}